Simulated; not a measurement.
{"formula": "LiCd2IO6", "space_group": "R-3", "property": "Bader charges", "method": {"name": "r²SCAN, with Bader's analysis of the density", "program": "our DFT code", "known_error": "In our tests on over 100 crystals, our DFT code's and VASP's mean charges of an element differed by 0.01 e in the median, and by about 0.3 e at most, in perchlorates, where our DFT code's match a calculation with all the electrons."}, "notes": ["A Bader charge is not an oxidation state: in a salt it's usually smaller, and in an alloy it also counts how the atoms share the space.", "Our own script averages the atoms' charges, and gives any maximum of the density on a bond between two like atoms of a non-metal or metalloid to those atoms.", "The values leave out spin–orbit coupling.", "The remaining notes are on the crystal's structure and ground state.", "The gap of an oxide of Zn, Cd, In or tetravalent Sn in r²SCAN is often half the real one."], "structure": {"cell": {"a": 5.468, "c": 13.473}, "sites": [["Li", "3a", 0, 0, 0], ["Cd", "6c", 0, 0, 0.2585], ["I", "3b", 0, 0, 0.5], ["O", "18f", 0.0304, 0.4159, 0.2478]], "relaxed_in": "r²SCAN", "starting_structure": "a calculated one from the Alexandria database"}, "values": {"mean_charges_e": {"Li": 0.92, "Cd": 1.37, "I": 3.63, "O": -1.22}, "mean_basin_volumes_Å3": {"Li": 3.1, "Cd": 14.4, "I": 8.2, "O": 12.7}}, "ground_state": {"method": "r²SCAN", "program": "our DFT code", "energy_above_hull_meV_per_atom": 0, "magnetic_order": "none"}, "run_times": {"this_property": ["Our DFT code, r²SCAN single point with Bader charges (10 atoms, 7×7×7 k-mesh): 25 s on 4 vCPUs (Intel Xeon)."]}}